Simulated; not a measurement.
{"formula": "Ru3Ir", "space_group": "Pmmn", "property": "Mössbauer parameters", "of": {"nucleus": "99Ru"}, "method": {"name": "r²SCAN", "program": "dft", "known_error": "In our tests its isomer shifts missed 11 measured ones by 0.06 mm/s on average, of a range of 1.9."}, "notes": ["The parameters are for atoms at rest. Velocities are for the γ ray of 89.4 keV. The coupling is eQVzz, for the excited level's tabulated quadrupole moment Q of +231 mb (Stone, IAEA, INDC(NDS)-0833, 2021). A site's number counts its element's sites in the structure's order.", "The isomer shift is against Ru metal, from the density at the nucleus by a straight line that is fitted to the measured shifts of 11 sites. Four of those are complex ions, which we calculated in salts of our own choice. We haven't compared this nucleus's calculated couplings with measured ones.", "Spin–orbit coupling is left out, which can move the gradients at and beside Ir. In our tests it moved some heavy elements' by next to nothing, and Bi's in Bi₂Se₃ by over half."], "structure": {"origin_choice": 2, "cell": {"a": 4.284, "b": 5.425, "c": 4.7}, "sites": [["Ru", "2a", 0.25, 0.25, 0.1683], ["Ru", "4e", 0.25, 0.5007, 0.6658], ["Ir", "2b", 0.25, 0.75, 0.1667]], "relaxed_in": "r²SCAN", "starting_structure": "a calculated one from the Alexandria database"}, "values": {"sites": {"Ru1": {"isomer_shift_mm_per_s": -0.05, "quadrupole_coupling_mm_per_s": -0.04, "Vzz_1e21_V_per_m2": -0.56, "asymmetry": 0.24, "Vzz_axis": "along a"}, "Ru2": {"isomer_shift_mm_per_s": -0.05, "quadrupole_coupling_mm_per_s": -0.04, "Vzz_1e21_V_per_m2": -0.47, "asymmetry": 0.46, "Vzz_axis": "along a"}}, "mean_isomer_shift_mm_per_s": -0.05}, "ground_state": {"method": "r²SCAN", "program": "dft", "energy_above_hull_meV_per_atom": 0, "magnetic_order": "none"}, "notes_on_the_results": {"notes": ["By Löwdin's projections, Ru1's d orbitals hold 7.20 electrons, and dxy + dx²−y² − (dxz + dyz)/2 − dz² is +0.04, with z along the axis of Vzz; Ru2's d orbitals hold 7.19 electrons, and dxy + dx²−y² − (dxz + dyz)/2 − dz² is +0.04, with z along the axis of Vzz. These counts move charge from anions to cations, so they compare only between sites with like neighbours, and to about 0.03 electron. A positive imbalance makes Vzz more positive, but uneven p orbitals, which aren't counted, often outweigh it."]}, "run_times": {"this_property": ["r²SCAN single point with electric field gradients, 2 runs (8 atoms): 11 s (1,760 k-points) and 20 s (3,640 k-points) on 16 vCPUs (AMD EPYC).", "r²SCAN single point (8 atoms, 784 k-points): 20 s on 4 vCPUs (AMD EPYC).", "Together these used 9.6 vCPU-minutes."]}}